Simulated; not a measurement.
{"formula": "Cs3AlGe2O7", "space_group": "C2/c", "property": "relaxed structure and formation energy", "method": {"name": "r²SCAN", "program": "dft", "known_error": "On oxides and halides in our tests, it missed measured formation enthalpies by 0.07 eV per atom and volumes by 1% on average. Its competing phases and elements may have used any of our builds. Put on one zero, their energies agreed within 0.13 meV per atom in nine of ten, but about one magnetic run in fifty ended in another state."}, "notes": ["A learned potential took the relaxation's first steps, and DFT finished it. No distortion of lower symmetry was looked for, except any that an order of spins or orbitals brings, so the crystal may be unstable against one.", "The hull is built from a list of measured and predicted phases of these elements, in the same method. Most of those were relaxed by a learned potential and then loosely by DFT, which in a few left the potential's cell as it was.", "A label such as Cs1 counts that element's sites, in the structure's order.", "The formation energy is relative to bcc Cs, fcc Al, diamond Ge and O₂ molecules.", "Our list of phases has no other structure of this formula, so none was compared.", "The gap in r²SCAN is typically 20 to 30% too narrow, by our tests."], "values": {"formation_energy_eV_per_atom": -2.23, "energy_above_hull_meV_per_atom": 0, "cohesive_energy_eV_per_atom": 4.79, "band_gap_eV": 4.29, "gap_is_direct": true, "least_direct_gap_eV": 4.29, "density_g_per_cm3": 4.42, "volume_Å3_per_atom": 19.74, "magnetic_order": "none", "dimensions_of_bonding": 3, "is_polar": false, "nearest_neighbours_Å": {"Ge–O": 1.71, "Al–O": 1.75, "Cs–O": 2.92}, "neighbours": {"Cs1": "10 O at 3.17 to 3.63 Å and 2 Ge at 3.55 Å", "Cs2": "9 O at 2.92 to 3.57 Å and 1 Ge at 3.58 Å", "Al": "4 O (2 at 1.75 and 2 at 1.76 Å) [AlO₄ tetrahedron, angles 104 to 113°]", "Ge": "4 O at 1.71 to 1.80 Å [GeO₄ tetrahedron, angles 105 to 112°]", "O1": "2 Ge at 1.80 Å (128° apart) and 4 Cs (2 at 3.33 and 2 at 3.49 Å)", "O2": "1 Al at 1.76 Å, 1 Ge at 1.77 Å (Al–O–Ge 127°) and 4 Cs (2 at 3.31, 1 at 3.53 and 1 at 3.63 Å)", "O3": "1 Ge at 1.71 Å and 5 Cs at 2.92 to 3.30 Å", "O4": "1 Al at 1.75 Å, 1 Ge at 1.76 Å (Al–O–Ge 128°) and 3 Cs (1 at 3.17, 1 at 3.40 and 1 at 3.57 Å)"}, "shortest_distances_of_other_pairs_Å": {"Al–Ge": 3.15, "Ge–Ge": 3.24, "Cs–Al": 3.6, "Cs–Cs": 3.85}, "lowest_mixture_of_other_formulas": [{"formula": "CsAlGeO4", "space_group": "Pna2_1", "share_of_atoms": 0.538, "formation_energy_eV_per_atom": -2.479, "structure_is_by_analogy": true}, {"formula": "Cs2GeO3", "space_group": "P2_1/c", "share_of_atoms": 0.462, "formation_energy_eV_per_atom": -1.891, "structure_is_from": "the Materials Project"}], "energy_above_that_mixture_meV_per_atom": -23}, "measured": ["Measured at an unlisted temperature: a = 9.615 Å, b = 17.197 Å, c = 7.617 Å and β = 126.51° (Zeitschrift für Naturforschung B 56, 1245, 2001; COD 7222600). The relaxed volume is 1.4% larger. In the measured cell, the relaxed fractional coordinates put every atom within 0.03 Å of its measured place.", "Measured: volume 19.47 Å³/atom (diffraction)."], "structure": {"cell": {"a": 9.684, "b": 17.272, "c": 7.657, "beta": 126.72}, "sites": [["Cs", "4e", 0, 0.0125, 0.25], ["Cs", "8f", 0.2112, 0.1956, 0.7307], ["Al", "4e", 0, 0.4415, 0.25], ["Ge", "8f", 0.1618, 0.4009, 0.7388], ["O", "4e", 0, 0.6444, 0.25], ["O", "8f", 0.1005, 0.3788, 0.476], ["O", "8f", 0.1403, 0.1361, 0.0607], ["O", "8f", 0.158, 0.4979, 0.2661]], "relaxed_in": "r²SCAN", "before_relaxation": {"source": "a measured one from the Crystallography Open Database", "space_group": "C2/c", "cell": {"a": 9.615, "b": 17.197, "c": 7.617, "beta": 126.51}, "sites": [["Cs", "4e", 0, 0.0114, 0.25], ["Cs", "8f", 0.2097, 0.1959, 0.7265], ["Al", "4e", 0, 0.442, 0.25], ["Ge", "8f", 0.1618, 0.4007, 0.7384], ["O", "4e", 0, 0.6443, 0.25], ["O", "8f", 0.0998, 0.3794, 0.4754], ["O", "8f", 0.1403, 0.1368, 0.0637], ["O", "8f", 0.1584, 0.4987, 0.2661]]}}, "notes_on_the_results": {"notes": ["Through its 4 O, Al shares corners with 4 Ge. Through its 4 O, Ge shares corners with 2 Al and 1 Ge (Ge–O–Ge 128°). That count leaves out Cs.", "The relaxed crystal is itself among the listed phases, one from the Materials Project, and the Materials Project or the COD lists a sample in its space group.", "No moments survive from a start with parallel spins.", "The band gap is direct, at Γ. The valence bands are as high at the zone-boundary point k = (0.5, 0.5, −0.5), to within 0.01 eV. Here k is in the reciprocal axes of the conventional cell."]}, "run_times": {"relaxation_and_ground_state": ["r²SCAN single point, 2 runs (26 atoms): 11 s (3×3×3 k-mesh, spin-polarised) and 14 s (72 k-points) on 16 vCPUs (AMD EPYC).", "r²SCAN relaxation (26 atoms, 3×3×3 k-mesh, 5 steps): 12 s on 16 vCPUs (AMD EPYC).", "r²SCAN single point with band energies, 2 runs (26 atoms, 3×3×3 k-mesh): 15 s (bands at 36 k-points) and 20 s (bands at 69 k-points) on 16 vCPUs (AMD EPYC).", "Together these used 19 vCPU-minutes."]}}